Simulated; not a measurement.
{"property": "hyperfine couplings of a paramagnetic defect, as ESR and ENDOR would see them", "host": "wurtzite ZnO", "formula": "ZnO", "defect": "S on a site of O next to S on a site of O", "symbol": "S_O–S_O", "charge": 1, "spin_S": "1/2", "method": "Every coupling is calculated by DFT, and not measured, in the plane-wave PAW program VASP 6.6.1 (a patched build), with the tensors as in Szász, Hornos, Marsman and Gali (Phys. Rev. B 88, 075202). Each is under its method's name: the screened hybrid HSE06; DD-PBE0, an unscreened hybrid with a share of 1/ε∞ = 0.229 of exact exchange (with ε∞ from r²SCAN in our DFT code); the meta-GGA r²SCAN; or the GGA PBEsol. With less exact exchange a trapped carrier tends to spread further. The cell has 140 sites, on r²SCAN's lattice from our DFT code, with the Γ point alone, a cutoff of 400 eV and the PAW files O, S_GW and Zn_GW. The starting structure and the spin came from an earlier search over sites, shapes and spins, in r²SCAN and HSE06 in our DFT code. HSE06 relaxed it at that spin, aiming at forces under 0.05 eV/Å. Each method was then made self-consistent at that one structure and spin, from HSE06's orbitals. To show the one k-point's error, which is probably smaller in the hybrids, PBEsol was also run on a 2×2×2 Monkhorst–Pack mesh. The contact term includes VASP's perturbative term for the core's polarisation at O, which VASP finds with a GGA's potential in every method. It leaves out the frozen core's polarisation at S and Zn. The calculation is scalar-relativistic, with no spin–orbit coupling, and so has no g shift and no orbital term. It has no vibrations either. Nuclear spins, moments and abundances are from EasySpin's table, after Stone (IAEA INDC(NDS)-0658 and 0650). For Zn the quadrupole moment is from Stone's later table (INDC(NDS)-0833).", "lab_check": "For nuclei other than transition-metal guests' own, the method passed its check against 73 measured couplings of 45 centres: HSE06's median error in a coupling's size was 7%, with 65 within 30%. DD-PBE0's was 7%, r²SCAN's 10% and PBEsol's 19%. HSE06's median error in 16 measured quadrupole couplings' sizes was 8%, and 58 of 71 centres had the point group of their source's model. Signs weren't checked, and many of the measured values were read from abstracts or from others' tables. Another 8 measured centres have no finished calculation.", "known_error": "In tests in HSE06 on a few centres, the largest coupling of the atom with the most spin changed by up to 7% in a cell twice as large (5 centres, in SiC, AlN, Si₃N₄ and HfO₂), by up to 3% with a higher cutoff and finer grids (9 centres), and by under 1% when relaxed further (10). In the first two of those tests, weaker couplings changed by up to 11% and 6%. All of those were at the Γ point. For five more centres in smaller cells of InGaZnO₄, In₂O₃ and ZnO, three of them at a mean-value point, the higher cutoff and finer grids changed none by over 4%. In narrower gaps the spin reaches further, and the errors are larger: for Se⁺ in Si, in PBEsol, 512 sites on a mesh changed the nearest Si's coupling by about 20%, and a weaker one by over a factor of two. Each PAW file was tested on a few small radicals or free ions, against all-electron X2C in PySCF in the same functional, with the coupling's operator by our own code. Each isotope below has VASP's error in a for the worst test with s-like spin, and for the worst with pure p or d spin, whose a comes from polarisation alone, where there was such a test. Those errors are percentages of the all-electron HSE06 value, and a positive one lies on the side away from zero. With p or d spin, much of r²SCAN's and PBEsol's difference from HSE06 in a is this error in the core's treatment, so b and the atoms' spins compare the functionals more fairly. The field gradients weren't tested in that way. Quadrupole couplings of B, Zn, Ga, Ge and In may be somewhat off. Searching 61 defects again, with three times the random moves, found a lower state at 7 of their 183 stable charges (4%).", "definitions": "Couplings are for H = S·A·I, with the state's whole spin S, and include the sign of the isotope's magnetic moment. The isotropic part a is the contact term. The axial part b is half of the dipolar principal value of largest size, so an axial tensor has a + 2b along its axis and a − b across it. At g = 2, 28.0 MHz splits a line by 1 mT. Vzz is the electric field gradient's principal value of largest size, and η is |Vxx − Vyy|/|Vzz|. In the methods other than HSE06, b and Vzz are from the principal values whose axes lie nearest to HSE06's. An atom's spin is the net spin, in electrons, of all the space that is nearer to it than to any other atom, so a vacancy's is shared among its neighbours. The parts by angular momentum are those within its PAW sphere, which misses much of a diffuse orbital and can take in some of a neighbour's. Places are in Å from the defect's middle. They and the axes are in the Cartesian frame of the primitive cell below. A small v is a vacancy.", "notes": ["In the search this charge was never the lowest, at any Fermi level in the gap, so it would be seen only out of equilibrium, as after light or irradiation."], "structure_in_HSE06": {"in_words": "One S lies on a 4-fold site of O, with 4 Zn at 2.27 to 2.34 Å. One S lies on a 4-fold site of O, with 4 Zn at 2.27 to 2.34 Å. Those two atoms are 3.00 Å apart.", "atoms_as_element_x_y_z_spin": ["S -0.74 1.30 0.01 0.35", "S 0.74 -1.30 -0.01 0.35", "Zn -1.20 -0.69 1.00 0.03", "Zn 2.64 -0.31 0.78 0.00", "Zn 1.05 2.46 0.79 0.00", "Zn -0.81 1.38 -2.28 0.00", "Zn 0.78 -1.39 -2.30 0.00", "Zn -2.64 2.42 0.78 0.04", "Zn 0.77 -3.50 0.77 0.04"]}, "spin_on_all_atoms_by_element": {"HSE06": {"O": 0.18, "S": 0.7, "Zn": 0.12}, "DD-PBE0": {"O": 0.19, "S": 0.69, "Zn": 0.12}, "r²SCAN": {"O": 0.3, "S": 0.55, "Zn": 0.15}, "PBEsol": {"O": 0.34, "S": 0.48, "Zn": 0.18}, "PBEsol on the mesh": {"O": 0.31, "S": 0.5, "Zn": 0.18}}, "isotopes": {"³³S": {"I": "3/2", "γ/2π_MHz/T": 3.272, "Q_barn": -0.0678, "natural_abundance_percent": 0.76, "tests_on_radicals": {"with s-like spin": {"all_electron_a_in_HSE06_MHz": 230, "VASP's_error_percent": {"HSE06": 1, "r²SCAN": -3, "PBEsol": 3}}, "with pure p spin": {"all_electron_a_in_HSE06_MHz": 34.3, "VASP's_error_percent": {"HSE06": -1, "r²SCAN": -18, "PBEsol": 18}}, "VASP's_error_in_b_in_HSE06_percent": 0}}, "⁶⁷Zn": {"I": "5/2", "γ/2π_MHz/T": 2.669, "Q_barn": 0.122, "natural_abundance_percent": 4.1, "tests_on_radicals": {"with s-like spin": {"all_electron_a_in_HSE06_MHz": 577, "VASP's_error_percent": {"HSE06": -2, "r²SCAN": -1, "PBEsol": 0}}, "VASP's_error_in_b_in_HSE06_percent": 3}}, "¹⁷O": {"I": "5/2", "γ/2π_MHz/T": -5.774, "Q_barn": -0.0256, "natural_abundance_percent": 0.038, "tests_on_radicals": {"with s-like spin": {"all_electron_a_in_HSE06_MHz": -275, "VASP's_error_percent": {"HSE06": 3, "r²SCAN": 15, "PBEsol": 6}}, "with pure p spin": {"all_electron_a_in_HSE06_MHz": -58.8, "VASP's_error_percent": {"HSE06": 5, "r²SCAN": 69, "PBEsol": 19}}, "VASP's_error_in_b_in_HSE06_percent": 2}}}, "about_the_shells": "No symmetry was imposed on the runs. The approximate point group has those of the crystal's operations that keep the nearby atoms within 0.07 Å (0.2 Å in a flexible network, if its bonds match), and the main spins and their couplings within 15%, in HSE06 or on a mesh if one was run. Spins and tensors are averaged over it, since the supercell and its k-point often have less symmetry than the defect. Where they split like nuclei by more than that, the group found is too low. A shell is the nuclei of one element that lie about as far from the defect's middle and whose principal values match within about 5% of the largest, by symmetry or by chance. Its values are their mean, and its place, neighbours and axis are those of one of them. Only the defect's own atoms, those with the most spin and the most strongly coupled are given, and none that lies nearly as close to the defect's image in the next cell. The values are for one frozen structure, whose spin can be gathered on fewer atoms than ESR finds. A real centre that hops or tunnels between like distortions shows their average, and one on another of the host's sites may differ.", "approximate_point_group": "Cs", "shells": [{"nucleus": "³³S", "count": 2, "role": "the defect's own and the one with the most spin in HSE06", "place_Å": "-0.74 1.30 0.01", "neighbours": "4 Zn at 2.27 to 2.34 Å", "spin_on_each_atom": {"HSE06": 0.349, "DD-PBE0": 0.345, "r²SCAN": 0.274, "PBEsol": 0.239, "PBEsol on the mesh": 0.252}, "spin_in_its_sphere_in_HSE06": {"s": 0.011, "p": 0.238, "d": 0.001}, "isotropic_a_MHz": {"HSE06": 31.5, "DD-PBE0": 29.7, "r²SCAN": 38.4, "PBEsol": 22.0, "PBEsol on the mesh": 23.0}, "axial_b_MHz": {"HSE06": 38.4, "DD-PBE0": 38.0, "r²SCAN": 29.5, "PBEsol": 25.9, "PBEsol on the mesh": 27.2}, "principal_values_in_HSE06_MHz": [108, -6.92, -6.78], "axis_of_b_in_HSE06": "-0.46 0.88 -0.04", "quadrupole_coupling_eQVzz/h_MHz": {"HSE06": -20.8, "DD-PBE0": -20.5, "r²SCAN": -14.1, "PBEsol": -12.0, "PBEsol on the mesh": -13.1}, "η_in_HSE06": 0.18}, {"nucleus": "⁶⁷Zn", "count": 1, "place_Å": "-1.20 -0.69 1.00", "from_the_nearest_atom_with_the_most_spin_Å": 2.27, "neighbours": "2 O at 1.89 Å and 2 S at 2.27 Å", "spin_on_each_atom": {"HSE06": 0.028, "DD-PBE0": 0.028, "r²SCAN": 0.026, "PBEsol": 0.027, "PBEsol on the mesh": 0.029}, "spin_in_its_sphere_in_HSE06": {"s": -0.005, "p": 0.007, "d": 0.023}, "isotropic_a_MHz": {"HSE06": -22.5, "DD-PBE0": -21.9, "r²SCAN": -15.5, "PBEsol": -9.4, "PBEsol on the mesh": -9.87}, "axial_b_MHz": {"HSE06": 3.58, "DD-PBE0": 3.57, "r²SCAN": 2.77, "PBEsol": 2.49, "PBEsol on the mesh": 2.63}, "principal_values_in_HSE06_MHz": [-29.6, -22.6, -15.4], "quadrupole_coupling_eQVzz/h_MHz": {"HSE06": -28.1, "DD-PBE0": -28.0, "r²SCAN": -25.6, "PBEsol": -24.7, "PBEsol on the mesh": -25.1}, "η_in_HSE06": 0.9}, {"nucleus": "¹⁷O", "count": 2, "place_Å": "2.41 -4.22 0.03", "from_the_nearest_atom_with_the_most_spin_Å": 3.36, "neighbours": "4 Zn at 1.93 to 1.99 Å", "spin_on_each_atom": {"HSE06": 0.039, "DD-PBE0": 0.04, "r²SCAN": 0.044, "PBEsol": 0.043, "PBEsol on the mesh": 0.042}, "spin_in_its_sphere_in_HSE06": {"s": 0.001, "p": 0.035}, "isotropic_a_MHz": {"HSE06": -8.72, "DD-PBE0": -8.42, "r²SCAN": -9.67, "PBEsol": -5.55, "PBEsol on the mesh": -6.32}, "core's_part_of_a_in_HSE06_MHz": 5.75, "axial_b_MHz": {"HSE06": -6.64, "DD-PBE0": -6.71, "r²SCAN": -7.44, "PBEsol": -6.93, "PBEsol on the mesh": -6.73}, "principal_values_in_HSE06_MHz": [-22.0, -2.12, -2.03], "axis_of_b_in_HSE06": "-0.55 0.83 0.05", "quadrupole_coupling_eQVzz/h_MHz": {"HSE06": -0.62, "DD-PBE0": -0.62, "r²SCAN": -0.57, "PBEsol": -0.56, "PBEsol on the mesh": -0.55}, "η_in_HSE06": 0.67}, {"nucleus": "⁶⁷Zn", "count": 2, "place_Å": "0.77 -3.50 0.77", "from_the_nearest_atom_with_the_most_spin_Å": 2.34, "neighbours": "3 O at 1.93 to 1.94 Å and 1 S at 2.34 Å", "spin_on_each_atom": {"HSE06": 0.039, "DD-PBE0": 0.04, "r²SCAN": 0.036, "PBEsol": 0.037, "PBEsol on the mesh": 0.039}, "spin_in_its_sphere_in_HSE06": {"s": -0.001, "p": 0.012, "d": 0.018}, "isotropic_a_MHz": {"HSE06": -6.7, "DD-PBE0": -6.73, "r²SCAN": -8.88, "PBEsol": -2.49, "PBEsol on the mesh": -2.26}, "axial_b_MHz": {"HSE06": 4.46, "DD-PBE0": 4.48, "r²SCAN": 4.19, "PBEsol": 3.9, "PBEsol on the mesh": 4.18}, "principal_values_in_HSE06_MHz": [-12.4, -9.96, 2.21], "axis_of_b_in_HSE06": "0.07 0.92 -0.37", "quadrupole_coupling_eQVzz/h_MHz": {"HSE06": 22.8, "DD-PBE0": 22.8, "r²SCAN": 20.9, "PBEsol": 20.1, "PBEsol on the mesh": 20.7}, "η_in_HSE06": 0.11}, {"nucleus": "⁶⁷Zn", "count": 2, "place_Å": "2.64 -0.31 0.78", "from_the_nearest_atom_with_the_most_spin_Å": 2.28, "neighbours": "3 O at 1.94 to 1.95 Å and 1 S at 2.28 Å", "spin_on_each_atom": {"HSE06": 0.002, "DD-PBE0": 0.003, "r²SCAN": 0.004, "PBEsol": 0.006, "PBEsol on the mesh": 0.006}, "spin_in_its_sphere_in_HSE06": {"s": -0.002, "p": -0.002, "d": 0.005}, "isotropic_a_MHz": {"HSE06": -6.44, "DD-PBE0": -6.36, "r²SCAN": -7.26, "PBEsol": -4.99, "PBEsol on the mesh": -4.89}, "axial_b_MHz": {"HSE06": -0.56, "DD-PBE0": -0.58, "r²SCAN": -0.86, "PBEsol": -0.88, "PBEsol on the mesh": -0.81}, "principal_values_in_HSE06_MHz": [-7.56, -6.04, -5.72], "axis_of_b_in_HSE06": "0.14 0.10 0.98", "quadrupole_coupling_eQVzz/h_MHz": {"HSE06": 13.2, "DD-PBE0": 13.1, "r²SCAN": 11.9, "PBEsol": 11.7, "PBEsol on the mesh": 11.9}, "η_in_HSE06": 0.11}, {"nucleus": "⁶⁷Zn", "count": 2, "place_Å": "0.78 -1.39 -2.30", "from_the_nearest_atom_with_the_most_spin_Å": 2.29, "neighbours": "3 O at 1.94 to 1.95 Å and 1 S at 2.29 Å", "spin_on_each_atom": {"HSE06": 0.002, "DD-PBE0": 0.002, "r²SCAN": 0.004, "PBEsol": 0.006, "PBEsol on the mesh": 0.005}, "spin_in_its_sphere_in_HSE06": {"s": -0.001, "p": -0.002, "d": 0.004}, "isotropic_a_MHz": {"HSE06": -5.89, "DD-PBE0": -5.81, "r²SCAN": -6.66, "PBEsol": -4.6, "PBEsol on the mesh": -4.5}, "axial_b_MHz": {"HSE06": -0.52, "DD-PBE0": -0.53, "r²SCAN": -0.81, "PBEsol": -0.83, "PBEsol on the mesh": -0.74}, "principal_values_in_HSE06_MHz": [-6.92, -5.51, -5.24], "axis_of_b_in_HSE06": "0.73 0.43 -0.54", "quadrupole_coupling_eQVzz/h_MHz": {"HSE06": 15.2, "DD-PBE0": 15.2, "r²SCAN": 13.9, "PBEsol": 13.6, "PBEsol on the mesh": 13.8}, "η_in_HSE06": 0.1}, {"nucleus": "¹⁷O", "count": 4, "place_Å": "-0.85 -4.26 0.04", "from_the_nearest_atom_with_the_most_spin_Å": 3.36, "neighbours": "4 Zn at 1.93 to 1.99 Å", "spin_on_each_atom": {"HSE06": 0.01, "DD-PBE0": 0.011, "r²SCAN": 0.014, "PBEsol": 0.015, "PBEsol on the mesh": 0.014}, "spin_in_its_sphere_in_HSE06": {"p": 0.01}, "isotropic_a_MHz": {"HSE06": -1.02, "DD-PBE0": -0.95, "r²SCAN": -1.76, "PBEsol": -0.64, "PBEsol on the mesh": -0.83}, "core's_part_of_a_in_HSE06_MHz": 1.61, "axial_b_MHz": {"HSE06": -2.07, "DD-PBE0": -2.1, "r²SCAN": -2.66, "PBEsol": -2.62, "PBEsol on the mesh": -2.49}, "principal_values_in_HSE06_MHz": [-5.16, 1.11, 0.98], "axis_of_b_in_HSE06": "0.41 0.91 -0.08", "quadrupole_coupling_eQVzz/h_MHz": {"HSE06": -0.65, "DD-PBE0": -0.65, "r²SCAN": -0.64, "PBEsol": -0.65, "PBEsol on the mesh": -0.64}, "η_in_HSE06": 0.54}, {"nucleus": "¹⁷O", "count": 2, "place_Å": "4.08 -1.38 0.05", "from_the_nearest_atom_with_the_most_spin_Å": 3.33, "neighbours": "4 Zn at 1.94 to 1.98 Å", "spin_on_each_atom": {"HSE06": 0.007, "DD-PBE0": 0.007, "r²SCAN": 0.01, "PBEsol": 0.011, "PBEsol on the mesh": 0.01}, "spin_in_its_sphere_in_HSE06": {"p": 0.006}, "isotropic_a_MHz": {"HSE06": -1.17, "DD-PBE0": -1.14, "r²SCAN": -1.61, "PBEsol": -0.9, "PBEsol on the mesh": -1.17}, "core's_part_of_a_in_HSE06_MHz": 1.03, "axial_b_MHz": {"HSE06": -1.32, "DD-PBE0": -1.35, "r²SCAN": -1.86, "PBEsol": -1.89, "PBEsol on the mesh": -1.63}, "principal_values_in_HSE06_MHz": [-3.82, 0.19, 0.11], "axis_of_b_in_HSE06": "0.96 -0.23 -0.12", "quadrupole_coupling_eQVzz/h_MHz": {"HSE06": -0.77, "DD-PBE0": -0.77, "r²SCAN": -0.81, "PBEsol": -0.83, "PBEsol on the mesh": -0.79}, "η_in_HSE06": 0.7}], "agreement_between_methods": {"about": "Each is against HSE06. The overlap is 1 − Σ|s − s′|/Σ(|s| + |s′|) over all atoms, and is 1 where their spins are the same. The counts and the mean are over the shells above that have a principal value of 5 MHz or more in HSE06, and the mean is of the changes' sizes, in the principal value whose axis lies nearest to that of HSE06's largest. DD-PBE0 has nearly HSE06's share of exact exchange in this host, so their agreement is little test.", "DD-PBE0": {"overlap_of_the_atoms'_spins": 0.99, "shells_with_the_same_sign_of_a": "7 of 7", "same_strongest_shell": true, "mean_change_in_the_largest_principal_value_percent": 1}, "r²SCAN": {"overlap_of_the_atoms'_spins": 0.84, "shells_with_the_same_sign_of_a": "7 of 7", "same_strongest_shell": true, "mean_change_in_the_largest_principal_value_percent": 20}, "PBEsol": {"overlap_of_the_atoms'_spins": 0.77, "shells_with_the_same_sign_of_a": "7 of 7", "same_strongest_shell": true, "mean_change_in_the_largest_principal_value_percent": 23}}, "host_crystal": {"space_group": "P6_3mc", "primitive_cell_Å": ["3.2354 0.0000 0.0000", "-1.6177 2.8020 0.0000", "0.0000 0.0000 5.2115"], "supercell_matrix": [[2, 4, -1], [1, -3, -1], [-4, -3, -1]], "nearest_image_Å": 12.4}, "run_times": ["a rough start in PBEsol or PBEsol+U, an HSE06 relaxation, and the couplings in HSE06 and then in the three other methods, and in PBEsol on a mesh, in VASP (140 atoms): 3,276 s on 32 vCPUs (Intel Xeon)."]}